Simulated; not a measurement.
{"material": "amorphous Pb₃₆La₁₄Te₅₀ oxide", "nominal_atomic_percent": {"La": 5.45, "O": 61.09, "Pb": 14.01, "Te": 19.46}, "how_its_cells_were_made": "The learned potential PET-MAD-S 1.6 cooled 6 melts of about 100 atoms (starting temperature 3400 to 3900 K) at 76 to 85 K/ps, with its pressure corrected to DFT's, to 45% of their starting temperature, and then to 300 K in a few ps. VASP, in r²SCAN+rVV10 without spin, then relaxed each glass's atoms and volume at 0 K. Springs kept the hot anions from pairing. So fast a quench leaves more disorder than a real glass has, and the composition may really crystallise or unmix.", "cell": "Number 1 of 6. One cell's values scatter about the glass's.", "atoms_in_the_cell": {"La": 6, "O": 61, "Pb": 14, "Te": 19}, "structure": {"method": "A learned potential's quench, last relaxed in r²SCAN+rVV10 by our DFT code.", "cubic_cell_side_angstrom": 12.186, "positions_angstrom": {"La": [[0.46, 9.05, 9.51], [6.38, 8.88, 1.2], [10.04, 7.72, 3.87], [4.61, 5.21, 1.56], [3.24, 6.52, 8.18], [12.02, 5.35, 10.28]], "O": [[4.3, 3.41, 8.89], [9.51, 3.12, 9.79], [10.84, 9.93, 11.17], [1.47, 7.76, 7.44], [11.02, 7.36, 9.51], [5.28, 2.94, 1.9], [2.51, 0.68, 1.02], [12.08, 9.71, 7.26], [0.29, 5.64, 0.45], [2.16, 1.77, 8.0], [7.77, 8.41, 8.84], [10.89, 1.7, 7.87], [2.88, 3.8, 4.08], [8.19, 2.68, 0.69], [5.89, 6.72, 8.01], [9.44, 6.33, 1.93], [7.43, 11.03, 1.77], [8.43, 5.16, 8.21], [6.09, 2.19, 10.69], [7.32, 10.79, 6.52], [4.97, 0.06, 2.88], [12.09, 0.24, 11.9], [0.26, 2.44, 10.14], [7.77, 8.78, 3.75], [1.58, 7.01, 10.17], [0.31, 11.86, 9.18], [10.23, 3.36, 2.71], [2.55, 1.21, 3.68], [5.08, 9.56, 3.23], [3.91, 4.89, 6.49], [9.88, 12.08, 1.19], [7.15, 0.22, 8.98], [4.48, 11.32, 5.42], [8.04, 6.25, 4.77], [12.16, 7.25, 2.78], [4.87, 7.23, 0.41], [5.41, 9.87, 8.46], [8.26, 2.83, 4.47], [11.56, 7.09, 5.8], [11.29, 9.57, 4.81], [9.79, 9.43, 2.04], [1.26, 10.17, 11.76], [6.17, 9.23, 10.95], [1.74, 4.54, 8.74], [4.35, 8.31, 6.69], [6.81, 2.8, 7.99], [4.45, 10.44, 0.26], [3.23, 5.3, 11.73], [4.21, 7.36, 10.09], [3.14, 9.96, 9.92], [2.52, 6.09, 2.29], [0.57, 2.48, 5.61], [9.5, 11.14, 8.29], [1.36, 12.0, 6.0], [9.75, 5.49, 11.48], [11.07, 4.65, 8.07], [5.04, 5.37, 4.02], [10.53, 4.31, 5.27], [8.25, 7.9, 12.02], [6.48, 6.8, 2.42], [0.01, 1.28, 2.44]], "Pb": [[7.86, 3.98, 11.03], [8.07, 4.31, 2.52], [6.58, 4.79, 6.7], [6.5, 6.95, 10.34], [1.99, 12.15, 10.83], [8.53, 10.14, 10.25], [10.58, 2.08, 0.74], [3.39, 10.28, 7.15], [9.62, 7.19, 7.81], [6.34, 1.27, 0.72], [11.31, 11.53, 6.18], [0.3, 4.77, 6.29], [4.83, 2.25, 3.95], [3.13, 10.86, 2.06]], "Te": [[2.11, 1.51, 5.91], [0.68, 5.62, 2.27], [10.13, 2.66, 4.46], [11.24, 1.04, 9.61], [9.1, 11.06, 2.59], [9.53, 3.54, 7.95], [3.06, 7.17, 11.61], [0.55, 8.58, 5.84], [5.8, 11.06, 4.13], [11.8, 10.7, 0.41], [6.25, 8.54, 7.36], [4.84, 10.51, 10.52], [1.71, 1.95, 2.16], [8.19, 12.16, 7.4], [2.47, 2.97, 9.42], [9.9, 7.09, 0.27], [5.59, 1.77, 8.95], [3.34, 5.46, 4.8], [6.61, 7.35, 4.22]]}}, "density": {"method": "The volume that VASP's r²SCAN+rVV10 gave after the learned potential's quench.", "known_error": "It was 4% from the measured density (root mean square) in 45 oxide glasses and dense films.", "g_per_cm3": 6.55}, "thermal_conductivity": {"method": "Calculated by the harmonic theory of Allen and Feldman, in r²SCAN+rVV10 without spin, by our plane-wave PAW DFT code. That relaxed the cell's atoms again at its volume, to 0.003 eV/Å, and found its force constants by perturbation theory, at 500 eV and Γ. They were interpolated to 4×4×4 wavevectors, with the long-ranged forces of the Born charges. A mode's diffusivity sums its couplings to the others by the heat flux, and we gave that sum's delta function a Gaussian's standard deviation of 0.71 meV, which is four spacings of the lower half of the modes. The modes have Bose–Einstein statistics, and the structure is frozen at every temperature. Anharmonicity, the long free paths of sound waves, any electrons' heat and a film's interfaces are left out.", "known_error": "It usually reads low, and it failed its check on films. For about 55 bulk oxide glasses at room temperature, it gave a median 0.8 of the measured value, and 0.65 to 1.1 for eight in ten. About a quarter of those were measured as diffusivities, which we multiplied by our own heat capacities. For 19 oxide and nitride films the median was 0.8 too, but that range was 0.5 to 1.6, and it predicted the changes between one laboratory's films no better than assuming none. In–Zn and In–Ga–Zn oxides read 0.45 to 0.75, and no oxide of Hf or Zr could be checked. Other temperatures are nearly unchecked, and the cold values can be much lower still, as Si₃N₄'s was at 100 K.", "at_300_k_w_per_m_k": 0.405, "along_x_y_and_z_at_300_k_w_per_m_k": [0.457, 0.361, 0.399], "by_temperature_w_per_m_k": {"100 K": 0.257, "150 K": 0.317, "200 K": 0.358, "250 K": 0.386, "300 K": 0.405, "400 K": 0.429, "500 K": 0.443, "600 K": 0.451}}, "dielectric_response": {"method": "Perturbation theory in r²SCAN+rVV10 by our DFT code, on a shifted 2×2×2 mesh, with the ions' part from the harmonic modes at Γ. One soft mode can dominate that part in a cell.", "known_error": "These weren't themselves checked against measurements. In 356 oxide cells both constants were a median 2% above those of a method in VASP, whose static constant erred by about 25% against measured oxides. That one was 1.6 to 1.8 times too high for five of nine films with much La or Zr, and only 0.4 to 0.6 of the four highest measured constants, those of Nb₂O₅, SrTa₂O₆, LaLuO₃ and a bismuth borate.", "electronic_dielectric_constant": 4.47, "static_dielectric_constant": 21.8, "mean_born_charges_e": {"La": 4.36, "O": -2.24, "Pb": 3.06, "Te": 3.57}}, "run_times": ["r²SCAN+rVV10 relaxation, perturbation theory with a field and Allen–Feldman sums in our DFT code (100 atoms): 920 s on 16 vCPUs (AMD EPYC)."]}